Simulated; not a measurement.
{"formula": "Ni4RhCu4", "space_group": "I4/mmm", "property": "Bader charges", "method": {"name": "r²SCAN, with Bader's analysis of the density", "program": "our DFT code", "known_error": "In our tests on over 100 crystals, our DFT code's and VASP's mean charges of an element differed by 0.01 e in the median, and by about 0.3 e at most, in perchlorates, where our DFT code's match a calculation with all the electrons."}, "notes": ["A Bader charge is not an oxidation state: in a salt it's usually smaller, and in an alloy it also counts how the atoms share the space.", "Our own script averages the atoms' charges, and gives any maximum of the density on a bond between two like atoms of a non-metal or metalloid to those atoms.", "Electrons between the atoms, as in an electride, count as an atom's unless the density has a maximum there.", "The remaining notes are on the crystal's structure and ground state.", "r²SCAN can give a metal moments that are too large, or that the real one lacks, and can choose the wrong order."], "caution": "The crystal's structure or ground state is in some doubt; see the notes after the results.", "structure": {"cell": {"a": 7.549, "c": 3.581}, "sites": [["Ni", "8h", 0.3333, 0.3333, 0], ["Rh", "2a", 0, 0, 0], ["Cu", "8i", 0.3353, 0, 0]], "relaxed_in": "r²SCAN", "starting_structure": "a calculated one from the Alexandria database"}, "values": {"mean_charges_e": {"Ni": 0.03, "Rh": -0.33, "Cu": 0.05}, "mean_basin_volumes_Å3": {"Ni": 11.0, "Rh": 14.5, "Cu": 10.9}}, "ground_state": {"method": "r²SCAN", "program": "our DFT code", "energy_above_hull_meV_per_atom": 73, "magnetic_order": "ferromagnetic", "kind_of_order_is_decided_in_this_method": false}, "notes_on_the_results": {"notes": ["The remaining notes are on the crystal's structure and ground state.", "The magnetic order is undecided, since the lowest states are too close to rank with confidence.", "The ground state leaves out spin–orbit coupling, which is strong on Rh, and can change or remove the moments, and with them the order and any gap."]}, "run_times": {"this_property": ["Our DFT code, r²SCAN single point with Bader charges (9 atoms, 1,280 k-points, spin-polarised): 66 s on 16 vCPUs (Intel Xeon)."]}}